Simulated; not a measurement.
{"formula": "Sc3Ni5Ga6", "space_group": "Pmmn", "property": "electric field gradients and quadrupole couplings", "method": {"name": "r²SCAN", "program": "our DFT code", "known_error": "In our tests on 74 crystals, 83 quadrupole couplings of various elements lay typically 10% from the measured ones, and within 25% four times in five, though small ones can be far off."}, "notes": ["The gradients are for atoms at rest. Vzz is the tensor's principal value of largest size. A coupling is the size of eQVzz/h, for the isotope's tabulated quadrupole moment Q (Stone, IAEA, INDC(NDS)-0833, 2021). A site's number counts its element's sites in the structure's order."], "caution": "Some of these results are doubtful; see the notes after them.", "structure": {"origin_choice": 2, "cell": {"a": 3.994, "b": 11.719, "c": 8.709}, "sites": [["Sc", "2a", 0.25, 0.25, 0.2354], ["Sc", "4e", 0.25, 0.5441, 0.252], ["Ni", "2a", 0.25, 0.25, 0.7192], ["Ni", "4e", 0.25, 0.1373, 0.9587], ["Ni", "4e", 0.25, 0.5999, 0.6378], ["Ga", "2b", 0.25, 0.75, 0.0953], ["Ga", "2b", 0.25, 0.75, 0.4517], ["Ga", "4e", 0.25, 0.0945, 0.5207], ["Ga", "4e", 0.25, 0.5729, 0.9111]], "relaxed_in": "r²SCAN", "starting_structure": "a calculated one from the Alexandria database"}, "values": {"sites": {"Sc1": {"Vzz_1e21_V_per_m2": -2.06, "asymmetry": 0.27, "isotope": "45Sc", "quadrupole_coupling_size_MHz": 10.9, "highest_NQR_line_MHz": 2.33}, "Sc2": {"Vzz_1e21_V_per_m2": 2.82, "asymmetry": 0.05, "isotope": "45Sc", "quadrupole_coupling_size_MHz": 15.0, "highest_NQR_line_MHz": 3.22}, "Ni1": {"Vzz_1e21_V_per_m2": -1.1, "asymmetry": 0.88, "isotope": "61Ni", "quadrupole_coupling_size_MHz": 4.33, "highest_NQR_line_MHz": 2.42}, "Ni2": {"Vzz_1e21_V_per_m2": 2.54, "asymmetry": 0.42, "isotope": "61Ni", "quadrupole_coupling_size_MHz": 9.95, "highest_NQR_line_MHz": 5.12}, "Ni3": {"Vzz_1e21_V_per_m2": 1.98, "asymmetry": 0.6, "isotope": "61Ni", "quadrupole_coupling_size_MHz": 7.77, "highest_NQR_line_MHz": 4.11}, "Ga1": {"Vzz_1e21_V_per_m2": 8.67, "asymmetry": 0.73, "Vzz_axis": "along c", "isotope": "69Ga", "quadrupole_coupling_size_MHz": 35.8, "highest_NQR_line_MHz": 19.5}, "Ga2": {"Vzz_1e21_V_per_m2": 2.44, "asymmetry": 0.89, "Vzz_axis": "along a", "isotope": "69Ga", "quadrupole_coupling_size_MHz": 10.1, "highest_NQR_line_MHz": 5.68}, "Ga3": {"Vzz_1e21_V_per_m2": 4.71, "asymmetry": 0.94, "Vzz_axis": "at 86° to its shortest bond (to Ni)", "isotope": "69Ga", "quadrupole_coupling_size_MHz": 19.5, "highest_NQR_line_MHz": 11.1}, "Ga4": {"Vzz_1e21_V_per_m2": 4.24, "asymmetry": 0.39, "Vzz_axis": "towards a neighbouring Ni", "isotope": "69Ga", "quadrupole_coupling_size_MHz": 17.5, "highest_NQR_line_MHz": 8.99}}}, "ground_state": {"method": "r²SCAN", "program": "our DFT code", "energy_above_hull_meV_per_atom": 30, "magnetic_order": "none"}, "notes_on_the_results": {"notes": ["By Löwdin's projections, Ga1's p orbital along the axis of Vzz holds 0.77 electrons, and the two across it 0.94 each on average; Ga3's p orbital along the axis of Vzz holds 0.75 electrons, and the two across it 0.90 each on average; Ga4's p orbital along the axis of Vzz holds 0.82 electrons, and the two across it 0.90 each on average. These counts move charge from anions to cations, so they compare only between sites with like neighbours, and to about 0.03 electron. In our tests an imbalance of under 0.2 electron followed the gradient poorly.", "The gradient at Ni1, Ni2 and Ni3 is less sure than the known error says. In our repeats of gradients over 0.3 × 10²¹ V/m² that passed our other checks, our DFT code's and VASP's sizes differed by over a quarter at 17 of 48 sites of Ni and 12 of 44 of Ir, against 4% of all others.", "At Sc1, Sc2, Ni1, Ni2 and Ni3, a coarser mesh of k-points may change the gradient by up to a quarter, or by 0.04 × 10²¹ V/m² where it is small.", "Where the asymmetry is near 1, Vzz's sign and axis say little."]}, "run_times": {"this_property": ["Our DFT code, r²SCAN single point with electric field gradients, 2 runs (28 atoms): 25 s (144 k-points) and 1.7 min (264 k-points) on 16 vCPUs.", "Our DFT code, r²SCAN single point (28 atoms, 216 k-points): 72 s on 16 vCPUs (Intel Xeon).", "Together these used 53 vCPU-minutes."]}}